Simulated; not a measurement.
{"formula": "BiAlO3", "space_group": "P4mm", "property": "refractive index and optical absorption", "method": {"name": "r²SCAN by independent particles, moved to HSE06's gap, without excitons, local fields, phonons or spin–orbit coupling", "program": "dft", "known_error": "In our tests on 54 crystals with direct gaps over 1.2 eV, it missed the refractive index measured below the gap by 3% on average, while Abbe numbers were about a quarter too high, and absorption near the edge was often only half the measured."}, "notes": ["If p, d or f levels of Bi form a band edge, spin–orbit coupling mixes them, which can shrink the spread between polarisations.", "The onsets share the error of HSE06's gap. In our tests on 56 compounds of Tl, Pb or Bi, HSE06 without spin–orbit coupling missed the measured gap by 0.5 eV on average, and was usually too wide.", "The remaining notes are on the crystal's structure and ground state.", "With spin–orbit coupling a gap in r²SCAN is usually too narrow, so it needn't be nearer the real one than the gap without."], "caution": "Some of these results are doubtful; see the notes after them.", "values": {"refractive_index_at_long_wavelengths": 2.25, "electronic_permittivity": 5.08, "refractive_index_at_589_nm": 2.33, "refractive_index_at_589_nm_by_polarisation": {"across c": 2.4, "along c": 2.2}, "birefringence_at_long_wavelengths": 0.168, "birefringence_at_589_nm": 0.202, "abbe_number": 21, "onset_of_direct_absorption_at_1_per_μm_eV": 3.57, "onset_above_band_gap_eV": 0.62, "onset_of_direct_absorption_at_10_per_μm_eV": 4.68, "direct_absorption_at_589_nm_per_μm": 0, "efficiency_of_an_ideal_solar_cell_0.5_μm_thick_by_direct_absorption_percent": 0.8}, "structure": {"cell": {"a": 3.624, "c": 4.497}, "sites": [["Bi", "1a", 0, 0, 0], ["Al", "1b", 0.5, 0.5, 0.4384], ["O", "1b", 0.5, 0.5, 0.8315], ["O", "2c", 0.5, 0, 0.3231]], "relaxed_in": "r²SCAN", "starting_structure": "a calculated one from the Open Quantum Materials Database"}, "ground_state": {"method": "r²SCAN", "program": "dft", "energy_above_hull_meV_per_atom": 54, "magnetic_order": "none"}, "notes_on_the_results": {"notes": ["Every transition is moved up by 0.56 eV, which makes the least direct gap 3.55 eV, as in HSE06. The band gap in HSE06 is 2.95 eV, and without phonons nothing is absorbed between the two.", "The transition across r²SCAN's least direct gap, at X, is allowed: its Kane energy 2|p|²/m is 3.05 eV, as a mean over polarisations (4.6 across c and 0.00 along c).", "Some polarisation reaches 1 per μm at 3.56 eV, and at 4.66 eV all of them do, a spread of 1.10 eV. By axis, it is first reached at 3.56 eV across c and 4.66 eV along c.", "Up to 11 eV, the mean ε₂, smoothed, has peaks of 8.1 at 5.5 eV and 9.1 at 6.8 eV.", "Sunlight (AM1.5G) offers 2.1 mA/cm² above the band gap of 2.95 eV, of which a film 500 nm thick on a mirror, with no reflection at its front, absorbs 0.3 by direct transitions. With only the radiative loss of a perfect absorber with that gap, a film's efficiency would be 0.8%. With so indirect a gap a real film also absorbs with a phonon's help, as silicon does, and could be far more efficient.", "Spin–orbit coupling, which is left out, narrows the least direct gap by 0.41 eV, and may move the onsets by as much. A solar cell's efficiency could be far from this one.", "The remaining notes are on the crystal's structure and ground state.", "Another structure of this formula, one built by analogy with a form of BiGaO₃, in space group Pcca, lies 8 meV per atom below the crystal.", "Without spin–orbit coupling, a wide gap in r²SCAN of an oxide of Bi is typically within about 10% of the measured edge of absorption."]}, "run_times": {"this_property": ["HSE06 single point with band energies (5 atoms, 245 k-points, bands at 3 k-points): 14 s on 16 vCPUs (AMD EPYC).", "r²SCAN single point with independent-particle optics, 2 runs (5 atoms, 256 k-points): 5 s (1 k-point for the optics, 9 empty bands) and 16 s (15 empty bands) on 4 vCPUs (AMD EPYC).", "Together these used 5.1 vCPU-minutes."]}}